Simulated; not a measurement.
{"formula": "Cs3AgF6", "space_group": "I4/mmm", "property": "orbital make-up of the electronic states", "method": {"name": "r²SCAN, with Löwdin's projections of the states", "program": "our DFT code", "known_error": "In our tests on 61 crystals, our DFT code and VASP agreed within 0.05 eV on a centre and 1 point on a share nine times in ten, but another choice of orbitals often changes a share by 10 to 60% of itself, and typically moves a centre by 0.1 eV, or by 0.3 for an early metal's d and 0.7 for a metal's p."}, "notes": ["Our DFT code projects the states on free atoms' orbitals, made orthogonal by Löwdin's method, and our own script averages over energy, so counts and shares are approximate.", "A shell's centre is the mean energy of the middle 80% of its filled states, over all its element's atoms, and its marks are the means around their 10% and 90% points. Its count includes its share of the bonds, so a formally empty shell has one too.", "What a shell has below the lowest energy that is counted, as in the 2s bands of N, O and F, is left out, so its count can be short.", "Energies are from the valence-band top, and states are counted down to −12 eV, or −17 for Cs 5p. A shell may have gaps between its marks, so its centre is a mean and needn't be a level. Weight in a distant band can pull a mark far out, and the centre too.", "The shares of the highest filled and the lowest empty state are means over any states that are degenerate with them. Those within 0.3 eV can differ, since a flatter band nearby can outweigh that state.", "The rest of the states lies in shells that aren't named, such as most elements' outer s, or in no orbital, as between the atoms. Most metals' empty p shells aren't projected on, so their neighbours' counts and shares take in part of that weight.", "The empty d shell of Cs isn't projected on, so the other atoms' shares take in part of that weight.", "These states are calculated without spin–orbit coupling, which would split Cs 5p.", "The remaining notes are on the crystal's structure and ground state.", "In our tests on oxides and fluorides of Cu or Ag that is beyond divalent, the gap in r²SCAN was typically 45 to 65% narrower than HSE06's, which may itself be too wide."], "structure": {"cell": {"a": 6.286, "c": 11.143}, "sites": [["Cs", "2a", 0, 0, 0], ["Cs", "4d", 0, 0.5, 0.25], ["Ag", "2b", 0, 0, 0.5], ["F", "4e", 0, 0, 0.2599], ["F", "8j", 0.1942, 0.5, 0]], "relaxed_in": "r²SCAN", "starting_structure": "a calculated one, made by putting other elements into a structure from the Materials Project or the Crystallography Open Database and relaxing it with the learned potential PET-OMat"}, "values": {"filled_shells": {"Cs 5p": {"electrons_per_atom": 5.9, "centre_eV": -5.99, "lower_mark_eV": -6.6, "upper_mark_eV": -5.1}, "Ag 4d": {"electrons_per_atom": 8.9, "centre_eV": -3.92, "lower_mark_eV": -6.4, "upper_mark_eV": -1.5}, "F 2p": {"electrons_per_atom": 5.7, "centre_eV": -2.35, "lower_mark_eV": -5.3, "upper_mark_eV": -0.5}}, "shares_within_0.3_eV_of_the_valence_band_top_percent": {"F 2p": 80, "Ag 4d": 16, "the rest": 4}, "shares_within_0.3_eV_of_the_conduction_band_bottom_percent": {"F 2p": 49, "Ag 4d": 47, "the rest": 4}, "shares_of_the_highest_filled_state_percent": {"F 2p": 80, "Ag 4d": 16, "the rest": 4}, "shares_of_the_lowest_empty_state_percent": {"Ag 4d": 50, "F 2p": 46, "the rest": 4}}, "ground_state": {"method": "r²SCAN", "program": "our DFT code", "energy_above_hull_meV_per_atom": 23, "magnetic_order": "none"}, "notes_on_the_results": {"notes": ["The highest energy at which Cs 5p holds most of the states is −5.57 eV, with no empty range between that and the next filled states."]}, "run_times": {"this_property": ["Our DFT code, r²SCAN single point with density of states (10 atoms, 6×6×6 k-mesh, 10×10×10 k-mesh for the density of states): 12 s on 16 vCPUs (Intel Xeon)."]}}